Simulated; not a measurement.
{"formula": "ScCo5P2", "space_group": "Immm", "property": "Bader charges", "method": {"name": "r²SCAN, with Bader's analysis of the density", "program": "our DFT code", "known_error": "In our tests on over 100 crystals, our DFT code's and VASP's mean charges of an element differed by 0.01 e in the median, and by about 0.3 e at most, in perchlorates, where our DFT code's match a calculation with all the electrons."}, "notes": ["A Bader charge is not an oxidation state: in a salt it's usually smaller, and in an alloy it also counts how the atoms share the space.", "Our own script averages the atoms' charges, and gives any maximum of the density on a bond between two like atoms of a non-metal or metalloid to those atoms.", "Electrons between the atoms, as in an electride, count as an atom's unless the density has a maximum there.", "The remaining notes are on the crystal's structure and ground state.", "r²SCAN puts the magnetic metals Cr, Fe and Co too low in energy beside many of their compounds, so one that has been made can seem unstable, most of all where that element is among its competing phases.", "r²SCAN can give a metal moments that are too large, or that the real one lacks, and can choose the wrong order."], "structure": {"cell": {"a": 3.457, "b": 6.404, "c": 8.609}, "sites": [["Sc", "2a", 0, 0, 0], ["Co", "2d", 0.5, 0, 0.5], ["Co", "8l", 0, 0.1927, 0.3532], ["P", "4j", 0.5, 0, 0.248]], "relaxed_in": "r²SCAN", "starting_structure": "a calculated one from the Alexandria database"}, "values": {"mean_charges_e": {"Sc": 1.64, "Co": -0.04, "P": -0.73}, "mean_basin_volumes_Å3": {"Sc": 10.4, "Co": 11.4, "P": 14.0}}, "ground_state": {"method": "r²SCAN", "program": "our DFT code", "energy_above_hull_meV_per_atom": 139, "magnetic_order": "antiferromagnetic"}, "run_times": {"this_property": ["Our DFT code, r²SCAN single point with Bader charges (16 atoms, 540 k-points, spin-polarised): 89 s on 16 vCPUs (AMD EPYC)."]}}